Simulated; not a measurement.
{"formula": "Pd2BiSb", "space_group": "Pbcm", "property": "Mössbauer parameters", "of": {"nucleus": "121Sb"}, "method": {"name": "r²SCAN", "program": "dft", "known_error": "In our tests its isomer shifts missed 16 measured ones by 0.5 mm/s on average, and its quadrupole couplings missed 83 measured ones of various elements, three of them Sb's, by 10% in the median."}, "notes": ["The parameters are for atoms at rest. Velocities are for the γ ray of 37.13 keV. The coupling is eQVzz, for the ground level's tabulated quadrupole moment Q of −543 mb (Stone, IAEA, INDC(NDS)-0833, 2021).", "The isomer shift is against InSb, from the density at the nucleus by a straight line that is fitted to the measured shifts of 16 sites. In our tests that line put InSb itself at +0.47 mm/s, and not at zero. How well it ranks similar crystals hasn't been tested.", "Spin–orbit coupling is left out, which can move the gradients at and beside Bi and Sb. In our tests it moved some heavy elements' by next to nothing, and Bi's in Bi₂Se₃ by over half."], "structure": {"cell": {"a": 8.365, "b": 7.234, "c": 5.719}, "sites": [["Pd", "4c", 0.1089, 0.25, 0], ["Pd", "4c", 0.6426, 0.25, 0], ["Bi", "4d", 0.377, 0.0901, 0.25], ["Sb", "4d", 0.1253, 0.5755, 0.25]], "relaxed_in": "r²SCAN", "starting_structure": "a calculated one from the Alexandria database"}, "values": {"sites": {"Sb": {"isomer_shift_mm_per_s": -0.48, "quadrupole_coupling_mm_per_s": -1.53, "Vzz_1e21_V_per_m2": 3.5, "asymmetry": 0.72, "Vzz_axis": "along c"}}}, "ground_state": {"method": "r²SCAN", "program": "dft", "energy_above_hull_meV_per_atom": 0, "magnetic_order": "none"}, "notes_on_the_results": {"notes": ["By Löwdin's projections, Sb's valence shell holds 1.69 s and 3.28 p electrons, of which the p orbital along the axis of Vzz holds 1.08 electrons, and the two across it 1.10 each on average. These counts move charge from anions to cations, so they compare only between sites with like neighbours, and to about 0.03 electron. In our tests an imbalance of under 0.2 electron followed the gradient poorly. In a few test crystals an s electron was worth about −19 mm/s of shift, and a p electron +1."]}, "run_times": {"this_property": ["r²SCAN single point with electric field gradients, 2 runs (16 atoms): 20 s (280 k-points) and 30 s (588 k-points) on 16 vCPUs.", "r²SCAN single point (16 atoms, 280 k-points): 22 s on 16 vCPUs (AMD EPYC).", "Together these used 19 vCPU-minutes."]}}